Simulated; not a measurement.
{"formula": "Sc4Rh3Pt", "space_group": "R-3m", "property": "electric field gradients and quadrupole couplings", "method": {"name": "r²SCAN", "program": "dft", "known_error": "These runs use's own PAW data, which differ from the ground state's."}, "notes": ["The gradients are for atoms at rest. Vzz is the tensor's principal value of largest size. A coupling is the size of eQVzz/h, for the isotope's tabulated quadrupole moment Q (Stone, IAEA, INDC(NDS)-0833, 2021). A site's number counts its element's sites in the structure's order.", "Spin–orbit coupling is left out, which can move the gradients at and beside Pt. In our tests it moved some heavy elements' by next to nothing, and Bi's in Bi₂Se₃ by over half.", "We haven't compared a gradient at Pt with measurement, so the known error doesn't cover it."], "caution": "Some of these results are doubtful; see the notes after them.", "values": {"sites": {"Sc1": {"Vzz_1e21_V_per_m2": 0.35, "asymmetry": 0.0, "isotope": "45Sc", "quadrupole_coupling_size_MHz": 1.86, "highest_NQR_line_MHz": 0.399}, "Sc2": {"Vzz_1e21_V_per_m2": -0.36, "asymmetry": 0.0, "isotope": "45Sc", "quadrupole_coupling_size_MHz": 1.9, "highest_NQR_line_MHz": 0.407}, "Rh1": {"Vzz_1e21_V_per_m2": 0.27, "asymmetry": 0.0}, "Rh2": {"Vzz_1e21_V_per_m2": -0.12, "asymmetry": 0.0}, "Pt": {"Vzz_1e21_V_per_m2": -0.08, "asymmetry": 0.0, "Vzz_axis": "along c (towards a neighbouring Sc)"}}}, "structure": {"cell": {"a": 4.567, "c": 22.36}, "sites": [["Sc", "6c", 0, 0, 0.1239], ["Sc", "6c", 0, 0, 0.374], ["Rh", "3a", 0, 0, 0], ["Rh", "6c", 0, 0, 0.2503], ["Pt", "3b", 0, 0, 0.5]], "relaxed_in": "r²SCAN", "starting_structure": "a calculated one from the Alexandria database"}, "ground_state": {"method": "r²SCAN", "program": "dft", "energy_above_hull_meV_per_atom": 16, "magnetic_order": "none"}, "notes_on_the_results": {"notes": ["At Pt, a coarser mesh of k-points changes the gradient by 12%.", "By Löwdin's projections in the DFT code, Pt's d orbitals hold 8.99 electrons, and dxy + dx²−y² − (dxz + dyz)/2 − dz² is 0.00, with z along the axis of Vzz. These counts move charge from anions to cations, so they compare only between sites with like neighbours, and to about 0.03 electron. A positive imbalance makes Vzz more positive, but uneven p orbitals, which aren't counted, often outweigh it.", "The gradient at Pt is what is left of large parts that cancel.", "At Sc1, Sc2, Rh1 and Rh2, a coarser mesh of k-points may change the gradient by up to a quarter, or by 0.04 × 10²¹ V/m² where it is small."]}, "run_times": {"this_property": ["r²SCAN single point with electric field gradients (8 atoms, 2,916 k-points): 64 s on 4 vCPUs (Intel Xeon).", "r²SCAN single point with electric field gradients on a coarser k-mesh as a check (8 atoms, 1,372 k-points): 68 s on 4 vCPUs (Intel Xeon).", "r²SCAN single point (8 atoms, 864 k-points): 28 s on 4 vCPUs (AMD EPYC).", "Together these used 11 vCPU-minutes."]}}